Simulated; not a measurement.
{"formula": "Pb3WO6", "space_group": "P2_1/c", "property": "effective masses", "method": {"name": "r²SCAN+rVV10 without spin–orbit coupling or phonons, as the bare bands' conductivity masses, averaged over each edge's carriers at 300 K", "program": "The DFT code and BoltzTraP2 26.3.1", "known_error": "In our tests against HSE06 with spin–orbit coupling, r²SCAN's mean masses were 8% off for the electrons of 12 semiconductors and 13% off for the holes of nine, which were mostly too light."}, "notes": ["A carrier's mass is the harmonic mean over directions.", "The distance to the next band is the least at one k-point, among the states within 0.1 eV of the edge.", "Spin–orbit coupling on its heavy atoms can change the masses markedly.", "Coordinates of k are in the reciprocal axes of the conventional cell.", "The remaining notes are on the crystal's structure and ground state.", "A real form can lie above another if it is made at high pressure or temperature. DFT can also misrank two forms, as r²SCAN puts rutile above anatase, and hcp Co above bcc.", "The gap in r²SCAN+rVV10 is typically 20 to 30% too narrow, by our tests.", "With spin–orbit coupling a gap in r²SCAN+rVV10 is usually too narrow, so it needn't be nearer the real one than the gap without."], "caution": "The crystal's structure or ground state is in some doubt; see the notes after the results.", "values": {"electron_mass_mₑ": 1.7, "electron_masses_by_direction_mₑ": {"normal to the ab plane": 1.3, "along b": 1.9, "along a": 2.2}, "electron_density_of_states_mass_mₑ": 2.1, "effective_density_of_conduction_states_at_300_K_per_cm3": 7.6e+19, "conduction_bottom_at": "near k = (0.16, 0, −0.02)", "distance_to_the_next_conduction_band_eV": 0.21, "hole_mass_mₑ": 1.8, "hole_masses_by_direction_mₑ": {"at 9° from [10−1]": 1.2, "at 5° from [101]": 2.5, "along b": 2.5}, "hole_density_of_states_mass_mₑ": 2.4, "effective_density_of_valence_states_at_300_K_per_cm3": 9.3e+19, "valence_top_at": "Γ", "distance_to_the_next_valence_band_eV": 0.21}, "structure": {"cell": {"a": 7.912, "b": 8.583, "c": 10.009, "beta": 93.29}, "sites": [["Pb", "4e", -0.0054, 0.2007, 0.502], ["Pb", "4e", 0.2278, 0.5045, 0.7374], ["Pb", "4e", 0.2874, -0.0345, 0.7867], ["W", "4e", 0.4907, 0.6932, 0.0107], ["O", "4e", 0.0434, -0.0042, 0.6412], ["O", "4e", 0.2629, 0.6745, 0.9069], ["O", "4e", 0.3052, 0.1889, 0.3879], ["O", "4e", 0.3571, 0.7533, 0.1483], ["O", "4e", 0.448, 0.0328, 0.6124], ["O", "4e", 0.5433, 0.6366, 0.4211]], "relaxed_in": "r²SCAN+rVV10", "starting_structure": "a calculated one from the Materials Project"}, "ground_state": {"method": "r²SCAN+rVV10", "program": "dft", "energy_above_hull_meV_per_atom": 45, "magnetic_order": "none"}, "notes_on_the_results": {"notes": ["The remaining notes are on the crystal's structure and ground state.", "The crystal's relaxation moved far from the starting structure.", "The crystal's strongest bonds, judged by their lengths, formed chains before its relaxation, and now form a three-dimensional network.", "The crystal lies 45 meV per atom above another structure of this formula, one built by analogy with a form of Pb₃UO₆, in space group Pna2_1.", "The ground state's band edges weren't searched for again with spin–orbit coupling, so its gap with that may be too wide."]}, "run_times": {"this_property": ["r²SCAN+rVV10 single point with band energies, 7 runs (40 atoms, 3×3×3 k-mesh): from 10 s (bands at 2 k-points) to 2.2 min (bands at 214 k-points) on 16 vCPUs (AMD EPYC), summing to 8.1 min.", "BoltzTraP2, band interpolation and Boltzmann transport (40 atoms, 9 bands, 520 irreducible k-points): 12 s on 4 vCPUs (Intel Xeon).", "Together these used 2.2 vCPU-hours."]}}